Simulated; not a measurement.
{"formula": "YIn(BO3)2", "space_group": "R-3", "property": "large polarons", "method": {"name": "r²SCAN, by Fröhlich's model and Feynman's solution of it, from the band masses, the Born charges and the vibrations at Γ", "program": "dft", "known_error": "In our tests on six simple semiconductors and halides, the electrons' coupling lay within 20% of the value that follows from measurements in five (listed by Devreese, arXiv:cond-mat/0004497) and was half of it in CuCl (whose measured phonon we took from memory), and holes, edges of d or f bands and compounds of Pb, Bi or Po weren't tested."}, "notes": ["Spin–orbit coupling is left out. Where an edge is made of the levels of In, other than s levels, it can change that carrier's mass severalfold, and the other values change with the mass.", "Masses are in electron masses, at the polar phonons' energy from each band edge, and α is the Fröhlich coupling. The model leaves out short-range forces, which can trap a carrier whatever its α.", "Here k is in the reciprocal vectors of the cell that is given.", "The remaining notes are on the crystal's structure and ground state.", "The gap in r²SCAN is typically 20 to 30% too narrow, by our tests."], "caution": "Some of these results are doubtful; see the notes after them.", "structure": {"cell": {"a": 4.903, "c": 16.107}, "sites": [["Y", "3a", 0, 0, 0], ["In", "3b", 0, 0, 0.5], ["B", "6c", 0, 0, 0.245], ["O", "18f", 0.0096, 0.2855, 0.2469]], "relaxed_in": "r²SCAN", "starting_structure": "a calculated one, made by putting other elements into a structure from the Materials Project or the Crystallography Open Database and relaxing it with the learned potential PET-OMat"}, "values": {"electron_frohlich_coupling": 2.62, "electron_polaron_binding_meV": 165, "electron_polaron_mass_m_e": 1.0, "hole_frohlich_coupling": 4.95, "hole_polaron_binding_meV": 323, "hole_polaron_mass_m_e": null, "mean_longitudinal_polar_phonon_meV": 61}, "ground_state": {"method": "r²SCAN", "program": "dft", "energy_above_hull_meV_per_atom": 15, "magnetic_order": "none"}, "notes_on_the_results": {"notes": ["ε∞ is 3.30 and ε₀ is 11.1, and 1/ε∞ − 1/ε₀, as a mean over directions, is 0.213. The longitudinal polar modes that screen most lie between 28 and 169 meV. One mean stands for them only roughly.", "Electrons, at Γ: the conductivity mass is 0.60, and α uses ⟨√m⟩² = 0.60. Summed over the polar modes, α is 2.62, and with a mean phonon of 61 meV the length √(ħ/2mω) is 10.2 Å. The polaron is bound by 165 meV, and its mass is 1.0.", "Holes, at the zone-boundary point k = (0.5, 0, 0.5): the conductivity mass is 1.8, and α uses ⟨√m⟩² = 2.1. Summed over the polar modes, α is 4.95, and with a mean phonon of 61 meV the length √(ħ/2mω) is 5.4 Å. The polaron is bound by 323 meV, and its mass is 13. With the band's anisotropy, the coupling is taken to add to the polaron's mass as α = 6.17 would in a round band. By direction and band, the masses run from about 0.81 to 5.1 or more, so one mass stands for them only roughly. The polaron's mass counts as no value, since at so strong a coupling it rises steeply with any error in α, and the carrier may trap itself."]}, "run_times": {"this_property": ["r²SCAN DFPT Γ-point phonons, permittivity and Born charges with their ground state (10 atoms, 98 k-points, further k-points of its own for the field's response): 14 s on 16 vCPUs (AMD EPYC).", "r²SCAN single point with band energies, 2 runs (10 atoms, 98 k-points): 12 s (bands at 77 k-points) and 16 s (bands at 189 k-points) on 4 vCPUs (AMD EPYC).", "Together these used 5.6 vCPU-minutes."]}}